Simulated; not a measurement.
{"formula": "HfTiAl", "space_group": "P6_3/mmc", "property": "relaxed structure and formation energy", "method": {"name": "r²SCAN", "program": "dft", "known_error": "On alloys and other crystals with few anions or none in our tests, it missed measured formation enthalpies by 0.05 eV per atom and volumes by 1.5% on average. Its competing phases and elements may have used any of our builds. Put on one zero, their energies agreed within 0.13 meV per atom in nine of ten, but about one magnetic run in fifty ended in another state."}, "notes": ["A learned potential took the relaxation's first steps, and DFT finished it. No distortion of lower symmetry was looked for, except any that an order of spins or orbitals brings, so the crystal may be unstable against one.", "The values with spin–orbit coupling rest on a further run, with no atom moved. All the others leave it out.", "The hull is built from a list of measured and predicted phases of these elements, in the same method. Most of those were relaxed by a learned potential and then loosely by DFT, which in a few left the potential's cell as it was.", "In our tests the cohesive energies of 22 transition metals missed by 0.4 eV per atom on average, and a compound carries its elements' errors in proportion.", "The states at the Fermi level are averaged over about 0.1 eV.", "The formation energy is relative to hcp Hf, ω-Ti (lower in r²SCAN than its usual form) and fcc Al.", "Our list of phases has no other structure of this formula, so none was compared."], "structure": {"cell": {"a": 4.646, "c": 5.81}, "sites": [["Hf", "2a", 0, 0, 0], ["Ti", "2c", "1/3", "2/3", 0.25], ["Al", "2d", "1/3", "2/3", 0.75]], "relaxed_in": "r²SCAN", "before_relaxation": {"source": "a calculated one from the Open Quantum Materials Database", "space_group": "P6_3/mmc", "cell": {"a": 4.652, "c": 5.817}, "sites": [["Hf", "2a", 0, 0, 0], ["Ti", "2c", "1/3", "2/3", 0.25], ["Al", "2d", "1/3", "2/3", 0.75]]}}, "values": {"formation_energy_eV_per_atom": -0.343, "energy_above_hull_meV_per_atom": 19, "cohesive_energy_eV_per_atom": 5.22, "band_gap_eV": 0.0, "states_at_fermi_level_per_eV_per_atom": 0.86, "unenhanced_sommerfeld_coefficient_mJ_per_K2_per_mol_of_atoms": 2.02, "density_g_per_cm3": 7.75, "volume_Å3_per_atom": 18.1, "magnetic_order": "none", "formation_energy_with_spin_orbit_eV_per_atom": -0.343, "band_gap_with_spin_orbit_eV": 0.0, "states_at_fermi_level_with_spin_orbit_per_eV_per_atom": 0.86, "dimensions_of_bonding": 3, "is_polar": false, "nearest_neighbours_Å": {"Ti–Al": 2.68, "Hf–Hf": 2.91}, "neighbours": {"Hf": "2 Hf at 2.91 Å, 6 Ti at 3.05 Å and 6 Al at 3.05 Å", "Ti": "5 Al (3 at 2.68 and 2 at 2.91 Å) and 6 Hf at 3.05 Å", "Al": "5 Ti (3 at 2.68 and 2 at 2.91 Å) and 6 Hf at 3.05 Å"}, "shortest_distances_of_other_pairs_Å": {"Ti–Ti": 3.95, "Al–Al": 3.95}, "lowest_mixture_of_other_formulas": [{"formula": "Hf4Al3", "space_group": "P6/mmm", "share_of_atoms": 0.518, "formation_energy_eV_per_atom": -0.446, "structure_is_from": "the Materials Project"}, {"formula": "Ti3Al", "space_group": "P6_3/mmc", "share_of_atoms": 0.444, "formation_energy_eV_per_atom": -0.296, "structure_is_from": "the Materials Project"}, {"formula": "Hf", "share_of_atoms": 0.037}], "energy_above_that_mixture_meV_per_atom": 19}, "notes_on_the_results": {"notes": ["The relaxed crystal is itself among the listed phases, one from OQMD.", "No lower state came from starting with parallel or opposed spins."]}, "run_times": {"relaxation_and_ground_state": ["The learned potential PET-MAD, first guess at the structure, which DFT may not use (6 atoms): 8 s on 4 vCPUs (Intel Xeon).", "r²SCAN single point, 16 runs: from 3 s (6 atoms, 384 k-points, light settings) to 85 s (12 atoms, 192 k-points, spin-polarised, light settings) on 4 vCPUs, summing to 5.4 min.", "r²SCAN relaxation (6 atoms, 448 k-points, 5 steps): 6 s on 4 vCPUs (Intel Xeon 6975P-C).", "r²SCAN single point with band energies (6 atoms, 567 k-points, bands at 176 k-points): 19 s on 4 vCPUs (Intel Xeon Platinum 8488C).", "r²SCAN single point with density of states (6 atoms, 245 k-points, 1,960-point k-mesh for the density of states): 14 s on 4 vCPUs (Intel Xeon Platinum 8488C).", "r²SCAN+SOC single point with density of states (6 atoms, 245 k-points, 1,960-point k-mesh for the density of states): 46 s on 4 vCPUs (Intel Xeon Platinum 8259CL).", "Together these used 28 vCPU-minutes."]}}